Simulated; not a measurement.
{"formula": "Na2GeS3", "space_group": "P2_1/c", "property": "lattice thermal conductivity", "of": {"temperature_K": 300}, "method": {"name": "the phonons' Boltzmann equation with three-phonon, four-phonon and isotope scattering, and wave-like tunnelling between branches, on forces from r²SCAN", "program": "The DFT code, phono3py 4.13 and FourPhonon 1.3, with our own scripts for the force constants", "known_error": "In our test of r²SCAN near 300 K on 7 crystals with such strongly damped phonons, it was typically a factor of 1.4 from the measured value, and mostly too low."}, "notes": ["The crystal is taken as perfectly ordered, and any mixing of its elements on one kind of site, as in a solid solution, would usually lower the conductivity, and greatly if their masses differ widely.", "The conductivity is a mean over directions, for the perfect lattice as it is at 0 K, whether or not that survives to this temperature.", "The force constants were fitted to the forces in 70 randomly displaced supercells, with Born charges found by perturbation theory with r²SCAN.", "The strongest bonds set the cubic forces' share, which says little of a loosely held atom.", "The carriers' medians are weighted by the heat that each mode carries, and that of the free path needn't be the product of the other two. These medians follow whichever modes still carry the heat, so more scattering can raise them.", "Branches are counted from the lowest at each wavevector.", "The phonons' mesh has 243 wavevectors, and a listed mode's share of the heat is that of all its equivalent wavevectors together. The modes nearest Γ also stand for the longer waves that the mesh misses, so their shares, and those of the lowest frequencies, depend on the mesh.", "Tunnelling between branches is in the conductivity, and is left out of the shares of the heat and of the medians.", "An element's sites are numbered in the order in which the structure lists them.", "Wavevectors q are in the reciprocal axes of the conventional cell.", "The remaining notes are on the crystal's structure and ground state.", "The gap in r²SCAN is typically 20 to 30% too narrow, by our tests."], "caution": "Some of these results are doubtful; see the notes after them.", "structure": {"cell": {"a": 6.878, "b": 15.345, "c": 5.821, "beta": 113.61}, "sites": [["Na", "4e", 0.0499, 0.1671, 0.0155], ["Na", "4e", 0.2804, 0.5312, 0.1645], ["Ge", "4e", 0.4503, 0.1708, 0.6468], ["S", "4e", 0.115, 0.1435, 0.5485], ["S", "4e", 0.326, 0.5671, 0.6717], ["S", "4e", 0.4805, 0.6925, 0.1996]], "relaxed_in": "r²SCAN", "starting_structure": "a calculated one from the Materials Project"}, "values": {"conductivity_W_per_m_K": 1.0, "conductivity_by_axis_W_per_m_K": {"a": 1.0, "b": 0.78, "c": 1.2}, "isotopically_pure_conductivity_W_per_m_K": 1.0, "conductivity_in_100_nm_grains_W_per_m_K": 0.83, "conductivity_by_axis_within_one_100_nm_grain_W_per_m_K": {"a": 0.8, "b": 0.63, "c": 1.1}, "frequency_below_which_heat_is_carried_in_100_nm_grains_cm-1": {"50%": 40, "90%": 193}, "percent_of_heat_by_the_lowest_three_branches_in_100_nm_grains": 57, "lattice_thermal_diffusivity_mm2_per_s": 0.63, "isochoric_heat_capacity_MJ_per_m3_K": 1.61, "heat_carriers": {"median_free_path_nm": 14, "median_speed_km_per_s": 2.1, "median_lifetime_ps": 6.2, "percent_of_heat_capacity_that_carries_half_the_heat": 0.59}, "frequency_below_which_heat_is_carried_cm-1": {"50%": 32, "90%": 132}, "percent_of_heat_by_frequency_cm-1": {"0 to 50": 72, "50 to 100": 16, "100 to 150": 3, "150 to 200": 1, "200 to 250": 1, "250 to 300": 0, "300 to 350": 2, "over 350": 5}, "percent_of_heat_by_branch": {"1": 23, "2": 30, "3": 13, "4": 6, "5": 6, "6": 2, "7 to 72": 20}, "modes_that_carry_the_most_heat": [{"branch": 2, "at": "q = (1/9, 0, 0)", "equivalent_wavevectors": 2, "frequency_cm-1": 12, "speed_km_per_s": 2.0, "lifetime_ps": 150, "percent_of_heat": 6.7}, {"branch": 1, "at": "q = (1/9, 1/3, 0)", "equivalent_wavevectors": 4, "frequency_cm-1": 20, "speed_km_per_s": 2.2, "lifetime_ps": 38, "percent_of_heat": 4.6}, {"branch": 2, "at": "q = (0, 1/3, 0)", "equivalent_wavevectors": 2, "frequency_cm-1": 17, "speed_km_per_s": 2.2, "lifetime_ps": 50, "percent_of_heat": 4.2}, {"branch": 3, "at": "q = (1/9, 0, 0)", "equivalent_wavevectors": 2, "frequency_cm-1": 23, "speed_km_per_s": 3.7, "lifetime_ps": 20, "percent_of_heat": 3.1}, {"branch": 2, "at": "q = (1/9, 0, −1/9)", "equivalent_wavevectors": 2, "frequency_cm-1": 16, "speed_km_per_s": 2.6, "lifetime_ps": 26, "percent_of_heat": 2.4}, {"branch": 1, "at": "q = (1/9, 0, −1/9)", "equivalent_wavevectors": 2, "frequency_cm-1": 15, "speed_km_per_s": 2.3, "lifetime_ps": 33, "percent_of_heat": 2.4}, {"branch": 2, "at": "q = (1/9, 1/3, 0)", "equivalent_wavevectors": 4, "frequency_cm-1": 22, "speed_km_per_s": 2.4, "lifetime_ps": 16, "percent_of_heat": 2.3}, {"branch": 2, "at": "q = (0, 0, 1/9)", "equivalent_wavevectors": 2, "frequency_cm-1": 17, "speed_km_per_s": 2.4, "lifetime_ps": 26, "percent_of_heat": 2.0}], "heat_capacity_weighted_anharmonic_linewidth_percent_of_frequency": 6.0, "cubic_forces_at_classical_thermal_displacements_percent_of_harmonic": 20, "four_phonon_percent_of_heat_carrying_phonons_scattering": 12, "tunnelling_percent_of_conductivity": 22}, "ground_state": {"method": "r²SCAN", "program": "dft", "energy_above_hull_meV_per_atom": 0, "magnetic_order": "none"}, "notes_on_the_results": {"notes": ["The conductivity would be 12% higher without four-phonon scattering, and unchanged in the relaxation-time approximation.", "Our own correction for the longest sound waves, which phono3py's mesh samples poorly, gives 13% of the conductivity.", "The grains' walls are taken to scatter every phonon. The conductivity in grains includes 0.23 W/(m K) of tunnelling, which was calculated again with the walls' scattering added to the modes' widths. The values by axis within one grain include tunnelling.", "Tunnelling isn't calculated again for the mean values without four-phonon scattering and with one isotope of each element, but is held at 0.23 W/(m K).", "By the fitted force constants, the lowest optical mode at Γ is 32 cm⁻¹, with 51% of its kinetic energy on S (29% on S3 and 12% on S1), 36% on Ge and 13% on Na (12% on Na1); and the lowest mode of the waves that double the cell, at q = (0, 1/2, 0), is 19 cm⁻¹, with 46% of its kinetic energy on S (17% on S3 and 15% on S1), 32% on Ge and 23% on Na (14% on Na1). Under 40 cm⁻¹ the fit can be off by tens of cm⁻¹, and can hide a weak instability. A mode can be low because its atoms are heavy, so these shares needn't show which atom is held most loosely.", "At 300 K its phonons are strongly damped. Heat then also shifts their frequencies, which is left out, and can change the value by a third or more.", "A separate calculation of its harmonic spectrum, by frozen waves, found no imaginary mode at its own wavevectors.", "The remaining notes are on the crystal's structure and ground state.", "Learned potentials relaxed some other structures of this formula and put them higher, and DFT didn't calculate them, so one may still be lower."]}, "run_times": {"this_property": ["Drawing of randomly displaced supercells: 2 s on 4 vCPUs (AMD EPYC).", "r²SCAN single point, 74 runs: from 8 s (72 atoms, 3 k-points) to 41 s (120 atoms, 2×2×2 k-mesh) on 16 vCPUs (AMD EPYC), summing to 20 min.", "r²SCAN DFPT permittivity and Born charges with their ground state (24 atoms, 20 k-points, further k-points of its own for the field's response): 36 s on 16 vCPUs (AMD EPYC).", "phono3py and FourPhonon, phonon Boltzmann transport with three-phonon scattering and randomly sampled four-phonon processes, after a fit of force constants to given forces (24 atoms, 243 three-phonon q-points): 5.9 min on 16 vCPUs (AMD EPYC).", "Together these used 7.0 vCPU-hours."]}}